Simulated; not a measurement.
{"formula": "Cu2GeF6", "space_group": "P4_2/mnm", "property": "lattice thermal conductivity", "of": {"temperature_K": 300}, "method": {"name": "harmonic phonons by finite displacements in r²SCAN", "program": "Our DFT code for the forces and phonopy 4.13 for the interpolation, with our own scripts for the force constants and sums", "known_error": "In our tests of r²SCAN, 11 of 136 crystals with a measured structure had an imaginary mode, and in 7 crystals whose lowest mode was at 20i to 73i cm⁻¹, VASP's lay within 9 cm⁻¹ of it."}, "notes": ["The electrons are smeared by 0.15 eV, which weakens any anomaly that comes from the Fermi surface.", "In a metal an imaginary mode can depend on the functional: in our test on a compound without moments, one of about 70i cm⁻¹ in r²SCAN was a real 75 in PBEsol.", "The k-points can move a metal's low modes far: in our tests a denser mesh raised one by half in one metal, and made a large imaginary one real in another.", "The remaining notes are on the crystal's structure and ground state.", "r²SCAN puts Cu's and Ag's filled d levels too high, so such a compound's gap is typically 1 to 2 eV too narrow, and can close."], "caution": "Some of these results are doubtful; see the notes after them.", "values": {"conductivity_W_per_m_K": null}, "structure": {"cell": {"a": 4.971, "c": 9.049}, "sites": [["Cu", "4e", 0, 0, 0.3527], ["Ge", "2a", 0, 0, 0], ["F", "4f", 0.2567, 0.2567, 0], ["F", "8j", 0.3194, 0.3194, 0.3558]], "relaxed_in": "r²SCAN", "starting_structure": "a calculated one from the Alexandria database"}, "ground_state": {"method": "r²SCAN", "program": "our DFT code", "energy_above_hull_meV_per_atom": 151, "magnetic_order": "none"}, "notes_on_the_results": {"notes": ["No conductivity was calculated, since the Boltzmann equation needs every phonon to be real.", "There are imaginary modes at 4 of the 6 wavevectors that were calculated. The lowest calculated mode is 41i cm⁻¹ at X. It has 70% of its kinetic energy on F and 30% on Cu. F moves furthest. So the crystal, as calculated, would distort at 0 K, unless zero-point motion prevents it. Heat can make such a structure stable, which harmonic phonons can't show."]}, "run_times": {"this_property": ["Our DFT code, r²SCAN single point (18 atoms, 256 k-points): 20 s on 4 vCPUs (AMD EPYC).", "Our DFT code, r²SCAN single point, 83 runs: from 15 s (18 atoms, 256 k-points) to 2.1 min (36 atoms, 256 k-points) on 16 vCPUs, summing to 88 min.", "phonopy, phonon spectrum and thermal properties from given force constants (18 atoms): 2 s on 4 vCPUs (AMD EPYC).", "phonopy, phonon density of states from given force constants (18 atoms): 2 s on 4 vCPUs (AMD EPYC).", "Together these used 23 vCPU-hours."]}}